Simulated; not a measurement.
{"formula": "Ni8Ga", "space_group": "I4/mmm", "property": "magnetic ground state among collinear orders", "method": {"name": "r²SCAN", "program": "dft", "known_error": "On metals of V to Ni other than oxides and halides in our tests, it told rightly whether a magnet has a net moment or is an antiferromagnet in 82 of 96, made strong magnets' net moments 14% too large on average, and gave moments to 13 of 22 that have no magnetic order. Its competing phases and elements may have used any of our builds. Put on one zero, their energies agreed within 0.13 meV per atom in nine of ten, but about one magnetic run in fifty ended in another state."}, "notes": ["The moments are spins alone, and a site's is that within a sphere whose radius is about 0.4 of its atom's shortest bond.", "A label such as Ni1 counts that element's sites, in the structure's order.", "Moments that are too large can reverse the polarisation's sign, as they do in iron.", "In our tests r²SCAN made most magnetic metals' net moments too large, a few by over half. A weak moment can be several times too large, and even a large one may not be real."], "caution": "Some of these results are doubtful; see the notes after them.", "structure": {"cell": {"a": 7.421, "c": 3.512}, "sites": [["Ni", "8h", 0.3318, 0.3318, 0], ["Ni", "8i", 0.3355, 0, 0], ["Ga", "2a", 0, 0, 0]], "relaxed_in": "r²SCAN", "starting_structure": "a calculated one from the Alexandria database"}, "values": {"magnetic_order": "ferromagnetic", "kind_of_order_is_decided_in_this_method": true, "net_moment_μB_per_formula_unit": 4.18, "magnetisation_T": 0.5, "site_moments_μB": {"Ni1": 0.55, "Ni2": 0.62, "Ga": -0.03}, "spin_polarisation_at_fermi_level_percent": -61, "list_of_orders": [{"order": "parallel spins", "energy_meV_per_magnetic_atom": 0}, {"order": "spins opposed in all of the Ni2–Ni2 pairs at 2.44 Å, half of the Ni1–Ni1 pairs at 2.46 Å, none at 2.50 Å and none of the Ni2–Ni2 pairs at 3.52 Å (0.3 to 0.6 μB on Ni)", "energy_meV_per_magnetic_atom": 32}, {"order": "spins opposed in none of the Ni2–Ni2 pairs at 2.44 Å, all of the Ni1–Ni1 pairs at 2.46 Å, none at 2.50 Å and none of the Ni2–Ni2 pairs at 3.52 Å (0.4 μB on Ni)", "energy_meV_per_magnetic_atom": 39}]}, "ground_state": {"method": "r²SCAN", "program": "dft", "energy_above_hull_meV_per_atom": 25}, "notes_on_the_results": {"notes": ["By their coarse meshes of k-points, the list's energies can be several meV off.", "The polarisation is averaged over about 0.1 eV, and is negative since it favours the minority spin.", "This is the lowest state found from 11 collinear starts. The list's distances and energies, per Ni, are from rougher runs with fewer k-points, on the structure relaxed from parallel spins. With the two compared states relaxed and with the full k-points, the best other state lies 30 meV per Ni higher. The list leaves out further states, from +41 up."]}}